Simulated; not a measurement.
{"formula": "Ba2CuZn6Ga", "space_group": "R-3m", "property": "electric field gradients and quadrupole couplings", "method": {"name": "r²SCAN", "program": "dft", "known_error": "In our tests on 74 crystals, 83 quadrupole couplings of various elements lay typically 10% from the measured ones, and within 25% four times in five, though small ones can be far off."}, "notes": ["The gradients are for atoms at rest. Vzz is the tensor's principal value of largest size. A coupling is the size of eQVzz/h, for the isotope's tabulated quadrupole moment Q (Stone, IAEA, INDC(NDS)-0833, 2021)."], "caution": "Some of these results are doubtful; see the notes after them.", "values": {"sites": {"Ba": {"Vzz_1e21_V_per_m2": -8.86, "asymmetry": 0.0, "isotope": "137Ba", "quadrupole_coupling_size_MHz": 50.5, "highest_NQR_line_MHz": 25.3}, "Cu": {"Vzz_1e21_V_per_m2": 0.64, "asymmetry": 0.0, "Vzz_axis": "along c", "isotope": "63Cu", "quadrupole_coupling_size_MHz": 3.38, "highest_NQR_line_MHz": 1.69}, "Zn": {"Vzz_1e21_V_per_m2": -5.19, "asymmetry": 0.13, "isotope": "67Zn", "quadrupole_coupling_size_MHz": 15.3, "highest_NQR_line_MHz": 4.58}, "Ga": {"Vzz_1e21_V_per_m2": 3.11, "asymmetry": 0.0, "isotope": "69Ga", "quadrupole_coupling_size_MHz": 12.9, "highest_NQR_line_MHz": 6.43}}}, "structure": {"cell": {"a": 6.497, "c": 17.663}, "sites": [["Ba", "6c", 0, 0, 0.204], ["Cu", "3a", 0, 0, 0], ["Zn", "18h", 0.1336, 0.8664, 0.6231], ["Ga", "3b", 0, 0, 0.5]], "relaxed_in": "r²SCAN", "starting_structure": "a calculated one from the Alexandria database"}, "ground_state": {"method": "r²SCAN", "program": "dft", "energy_above_hull_meV_per_atom": 48, "magnetic_order": "none"}, "notes_on_the_results": {"notes": ["By Löwdin's projections, Cu's d orbitals hold 9.79 electrons, and dxy + dx²−y² − (dxz + dyz)/2 − dz² is −0.03, with z along the axis of Vzz. These counts move charge from anions to cations, so they compare only between sites with like neighbours, and to about 0.03 electron. A positive imbalance makes Vzz more positive, but uneven p orbitals, which aren't counted, often outweigh it.", "At Ba, Zn and Ga, a coarser mesh of k-points may change the gradient by up to a quarter, or by 0.04 × 10²¹ V/m² where it is small."]}, "run_times": {"this_property": ["r²SCAN single point with electric field gradients, 2 runs (10 atoms): 15 s (1,024 k-points) and 23 s (2,000 k-points) on 16 vCPUs (AMD EPYC).", "r²SCAN single point (10 atoms, 432 k-points): 24 s on 4 vCPUs (AMD EPYC).", "Together these used 12 vCPU-minutes."]}}